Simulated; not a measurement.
{"formula": "Sr2AuN", "space_group": "Cmcm", "property": "electron–phonon coupling and superconductivity", "method": {"name": "An attempt at harmonic phonons and their coupling to the electrons by linear response in r²SCAN, without spin–orbit coupling", "program": "dft", "known_error": "In our tests on 39 superconductors it gave 0.3 to 5.5 times the measured transition temperature, and typically 1.3 times, on 20 its λ was typically 1.5 times the value inferred from experiment, and a few metals that hardly superconduct, or don't, got transitions of up to 12 K."}, "caution": "The crystal's structure or ground state is in some doubt; see the notes after the results.", "values": {"electron_phonon_coupling_lambda": null, "superconducting_temperature_K": null}, "structure": {"cell": {"a": 3.751, "b": 19.083, "c": 5.252}, "sites": [["Sr", "4c", 0, 0.1003, 0.25], ["Sr", "4c", 0, 0.2854, 0.25], ["Au", "4c", 0, 0.4602, 0.25], ["N", "4c", 0, 0.6921, 0.25]], "relaxed_in": "r²SCAN", "starting_structure": "a measured one from the Crystallography Open Database"}, "ground_state": {"method": "r²SCAN", "program": "dft", "energy_above_hull_meV_per_atom": 3, "magnetic_order": "none"}, "notes_on_the_results": {"notes": ["No value is given. On its mesh of k-points, and without spin–orbit coupling, r²SCAN gives it a gap of about 0.1 eV, so the linear response wasn't started. The crystal may be a semiconductor, or a semimetal whose small pockets that mesh misses.", "The remaining notes are on the crystal's structure and ground state.", "The ground state's bands, in r²SCAN, touch or overlap only slightly, and that functional can close a real gap."]}, "run_times": {"this_property": ["r²SCAN single point, 3 runs (8 atoms): from 4 s (48 k-points) to 19 s (240 k-points) on 4 vCPUs (Intel Xeon 6975P-C), summing to 34 s.", "r²SCAN relaxation (8 atoms, 120 k-points, 2 steps): 12 s on 4 vCPUs (Intel Xeon 6975P-C).", "Together these used 3.1 vCPU-minutes."]}}